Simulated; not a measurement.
{"material": "amorphous Si₆₅H₃₅ at 1.953 g/cm³", "family": "covalent amorphous films", "design": {"base": "Si", "second": "H", "second_percent": 35, "third": null, "third_percent": 0, "fourth": null, "fourth_percent": 0, "packing": 91}, "nominal_atomic_percent": {"H": 35.0, "Si": 65.0}, "method": "One cell of this glass, which learned potentials quenched from the melt and DFT then relaxed. One cell's values scatter about the glass's. Springs hindered gas molecules from forming while it was hot, and where there is Si they also hinder any O from bonding to C or H. The density is an input. So fast a quench leaves far more dangling bonds than a real film has, and the composition may really crystallise or unmix. VASP then calculated the cells in r²SCAN+rVV10 at one k-point, without spin. A learned potential proposes how the ions follow a strain or a field, and directions in which it slides are pinned. That can leave one cell's modulus a fifth too high. The moduli are Voigt's averages, an upper bound. Neighbours are counted within 0.4 Å of the sum of their covalent radii but not across four-membered rings, and their means are over the atoms other than hydrogen. The mean bond length averages each kind of bond's median, and leaves out bonds to hydrogen. The formation energy is from the elements' crystals and molecules, with no correction. The electrons' responses are plain r²SCAN's. The spectrum is of independent electrons on a finer mesh, with the empty bands raised by HSE06's shift. The index is at 633 nm, from ε∞ in a finite field, with that spectrum's dispersion.", "check_against_measurements": {"summary": "Against measurements on deposited films, at their measured densities, this method's mean error, and its root-mean-square error in a change, were: Young's modulus 15% high and 31% (9 cases, and 4 with no value); index 31% high and 76% (10 cases, and 7 with no value); dielectric constant κ 4% low and 23% (13 cases, and 1 with no value). Over amorphous materials of all sorts, they were 1% high and 2% for 50 bond lengths, and 1% high and 13% for 53 coordination numbers. The index did no better than predicting no change. No formation energy or thermal conductivity was compared.", "properties": {"Young's modulus": {"bar": "missed, with an error in a change of 31%, against a bar of 22% and 143% for predicting no change", "least_change_taken_as_resolved": "37%"}, "dielectric constant κ": {"bar": "missed, with an error in a change of 23%, against a bar of 15% and 40% for predicting no change", "least_change_taken_as_resolved": "27%"}, "mean bond length": {"bar": "missed, with an error in a change of 2.7% among films, against a bar of 2% and 22% for predicting no change", "least_change_taken_as_resolved": "4%"}, "mean coordination number": {"bar": "missed, with an error in a change of 13% (15% among films), against a bar of 10% and 69% for predicting no change", "least_change_taken_as_resolved": "17%"}}, "failed": {"refractive index": "an error in a change of 76%, against a bar of 3.5% and 18% for predicting no change"}}, "atoms_in_the_cell": {"H": 46, "Si": 86}, "density_g_per_cm3": 1.953, "youngs_modulus_gpa": 60.889, "mean_coordination": 4.0, "mean_bond_length_angstrom": 2.338, "formation_energy_ev_per_atom": 0.205, "pressure_gpa": 1.969, "static_dielectric_constant": 10.38, "refractive_index": 3.312, "bulk_modulus_gpa": 40.435, "shear_modulus_gpa": 24.374, "electronic_dielectric_constant": 9.18, "hse06_gap_between_levels_at_gamma_ev": 0.811, "failures": [], "structure_from_the_learned_potential": {"cubic_cell_side_angstrom": 12.792, "positions_angstrom": {"H": [[7.319, 11.683, 9.967], [11.415, 8.762, 12.668], [7.374, 0.456, 6.944], [6.865, 8.068, 1.278], [7.722, 2.132, 1.06], [8.214, 5.613, 3.255], [7.607, 3.852, 8.227], [8.604, 1.784, 8.886], [4.83, 7.404, 0.318], [4.312, 12.636, 6.824], [2.903, 3.75, 8.593], [6.32, 2.123, 2.945], [9.397, 3.908, 4.683], [6.536, 3.852, 4.286], [7.972, 7.163, 7.417], [6.958, 9.67, 8.579], [2.327, 2.038, 7.315], [7.196, 7.187, 5.369], [10.043, 6.94, 8.529], [10.868, 10.265, 5.09], [9.739, 8.614, 6.377], [4.5, 7.058, 9.434], [9.802, 12.305, 1.954], [9.788, 3.921, 6.845], [4.891, 4.847, 10.112], [11.232, 6.998, 5.15], [12.526, 10.177, 1.048], [11.777, 1.146, 3.014], [7.621, 2.188, 5.318], [8.694, 10.867, 8.127], [8.802, 7.759, 2.825], [6.606, 9.247, 6.015], [0.489, 0.461, 7.604], [9.467, 9.57, 1.424], [5.676, 6.693, 7.361], [5.069, 9.076, 2.418], [10.691, 0.539, 7.056], [6.827, 11.612, 12.257], [8.283, 11.359, 3.934], [5.023, 1.758, 8.797], [8.689, 1.675, 3.171], [7.299, 9.567, 3.064], [8.537, 9.961, 11.758], [10.506, 0.244, 4.724], [1.663, 0.121, 5.612], [5.431, 4.243, 7.378]], "Si": [[0.11, 8.353, 6.763], [2.546, 8.644, 1.345], [0.219, 0.147, 0.255], [10.482, 5.513, 11.574], [12.701, 2.263, 12.231], [3.428, 9.888, 8.563], [0.342, 12.746, 8.999], [10.882, 9.572, 6.411], [12.769, 8.498, 9.082], [1.239, 10.584, 9.159], [10.551, 4.007, 1.827], [5.794, 10.455, 5.713], [10.169, 10.825, 8.348], [6.668, 8.673, 9.655], [9.585, 8.099, 1.606], [6.894, 0.931, 5.616], [4.716, 9.686, 10.582], [11.936, 5.538, 0.655], [0.547, 11.914, 5.698], [11.098, 12.031, 11.949], [3.584, 9.901, 5.13], [2.902, 11.269, 3.428], [0.859, 6.16, 6.295], [11.733, 7.414, 2.063], [6.092, 7.007, 4.392], [5.834, 11.676, 9.843], [3.317, 7.533, 8.674], [8.323, 4.679, 2.104], [0.609, 11.16, 3.512], [7.652, 4.89, 9.3], [0.389, 9.302, 2.067], [1.093, 5.549, 4.062], [5.015, 5.927, 0.349], [9.643, 3.278, 11.391], [4.355, 4.49, 6.378], [6.901, 11.868, 4.163], [10.642, 3.915, 8.066], [4.041, 4.759, 11.337], [1.522, 3.197, 4.481], [1.335, 10.33, 11.469], [3.95, 0.548, 3.409], [1.785, 5.11, 10.885], [11.63, 6.14, 3.993], [7.42, 3.796, 11.363], [3.014, 1.004, 11.236], [2.359, 12.045, 12.647], [10.92, 12.684, 9.631], [4.079, 5.08, 2.325], [3.112, 6.414, 6.695], [2.065, 1.766, 2.763], [1.061, 1.738, 10.25], [1.638, 7.311, 10.258], [11.481, 0.575, 5.799], [5.403, 4.802, 4.276], [7.085, 0.036, 0.299], [8.864, 6.979, 12.466], [8.613, 8.705, 10.948], [12.296, 2.771, 5.479], [10.51, 2.192, 0.38], [5.024, 11.343, 7.684], [3.051, 2.634, 6.162], [0.165, 0.402, 2.494], [10.671, 9.144, 9.864], [9.915, 5.68, 9.322], [5.019, 0.99, 10.081], [0.967, 4.248, 0.094], [4.578, 1.028, 5.569], [7.673, 2.519, 2.492], [3.892, 7.65, 4.887], [9.479, 0.089, 0.614], [2.82, 8.612, 11.802], [9.983, 2.071, 9.386], [11.816, 9.869, 11.75], [7.248, 5.424, 0.187], [6.821, 6.813, 8.296], [0.007, 4.186, 7.332], [5.626, 12.224, 2.135], [1.705, 10.074, 6.621], [1.499, 3.679, 9.071], [6.41, 8.475, 2.623], [10.784, 3.986, 4.143], [4.058, 2.681, 12.422], [2.766, 6.869, 2.993], [6.187, 1.887, 11.877], [2.758, 3.437, 1.37], [3.764, 10.774, 1.362]]}}, "structure_relaxed_by_dft": {"cubic_cell_side_angstrom": 12.792, "positions_angstrom": {"H": [[7.351, 11.637, 9.975], [11.425, 8.77, 12.691], [7.306, 0.499, 6.984], [6.884, 7.995, 1.3], [7.696, 2.114, 1.058], [8.229, 5.615, 3.252], [7.649, 3.815, 8.226], [8.637, 1.777, 8.897], [4.844, 7.389, 0.298], [4.254, 12.756, 6.487], [2.954, 3.7, 8.607], [6.285, 2.141, 2.952], [9.386, 3.91, 4.696], [6.549, 3.896, 4.295], [7.966, 7.072, 7.404], [7.139, 9.646, 8.594], [2.324, 2.05, 7.235], [7.17, 7.208, 5.405], [10.023, 6.918, 8.529], [10.836, 10.266, 5.086], [9.699, 8.619, 6.402], [4.442, 7.043, 9.467], [9.817, 12.287, 1.966], [9.8, 3.913, 6.878], [4.891, 4.817, 10.092], [11.184, 7.002, 5.147], [12.557, 10.216, 1.085], [11.77, 1.163, 3.013], [7.722, 2.188, 5.312], [8.672, 10.923, 8.075], [8.831, 7.776, 2.863], [6.57, 9.262, 6.024], [0.498, 0.411, 7.592], [9.431, 9.608, 1.431], [5.631, 6.699, 7.404], [5.04, 9.024, 2.385], [10.712, 0.585, 7.073], [6.863, 11.601, 12.262], [8.231, 11.301, 3.996], [5.083, 1.75, 8.792], [8.664, 1.652, 3.174], [7.256, 9.58, 3.061], [8.562, 9.963, 11.763], [10.504, 0.256, 4.73], [1.687, 0.143, 5.63], [5.447, 4.276, 7.334]], "Si": [[0.084, 8.329, 6.73], [2.568, 8.653, 1.33], [0.245, 0.157, 0.253], [10.485, 5.507, 11.588], [12.715, 2.27, 12.242], [3.391, 9.83, 8.551], [0.354, 12.716, 9.001], [10.856, 9.57, 6.411], [12.72, 8.466, 9.044], [1.198, 10.543, 9.199], [10.566, 4.013, 1.838], [5.763, 10.499, 5.823], [10.141, 10.832, 8.336], [6.728, 8.664, 9.635], [9.588, 8.138, 1.627], [6.91, 0.981, 5.625], [4.768, 9.677, 10.544], [11.951, 5.552, 0.666], [0.577, 11.927, 5.742], [11.112, 12.025, 11.956], [3.584, 9.968, 5.164], [2.908, 11.312, 3.432], [0.861, 6.155, 6.254], [11.742, 7.444, 2.068], [6.07, 7.036, 4.423], [5.86, 11.656, 9.884], [3.243, 7.497, 8.709], [8.329, 4.663, 2.115], [0.619, 11.17, 3.553], [7.637, 4.857, 9.299], [0.418, 9.319, 2.091], [1.072, 5.552, 3.999], [5.014, 5.908, 0.327], [9.655, 3.264, 11.411], [4.342, 4.524, 6.363], [6.867, 11.874, 4.217], [10.673, 3.917, 8.09], [4.029, 4.742, 11.308], [1.521, 3.216, 4.405], [1.355, 10.309, 11.495], [3.967, 0.578, 3.329], [1.762, 5.09, 10.875], [11.602, 6.153, 3.991], [7.434, 3.782, 11.367], [3.009, 0.993, 11.211], [2.376, 12.046, 12.649], [10.927, 12.664, 9.639], [4.093, 5.07, 2.323], [3.106, 6.443, 6.702], [2.056, 1.747, 2.712], [1.045, 1.733, 10.235], [1.55, 7.283, 10.27], [11.49, 0.578, 5.804], [5.401, 4.827, 4.268], [7.113, 0.043, 0.287], [8.886, 6.978, 12.5], [8.626, 8.689, 10.971], [12.324, 2.78, 5.469], [10.53, 2.188, 0.403], [4.908, 11.353, 7.798], [3.04, 2.681, 6.092], [0.146, 0.393, 2.496], [10.654, 9.146, 9.856], [9.898, 5.673, 9.339], [5.038, 0.981, 10.075], [0.979, 4.257, 0.103], [4.6, 1.125, 5.479], [7.652, 2.502, 2.492], [3.878, 7.709, 4.905], [9.499, 0.086, 0.628], [2.81, 8.567, 11.773], [10.017, 2.065, 9.41], [11.819, 9.85, 11.734], [7.259, 5.419, 0.19], [6.809, 6.781, 8.307], [0.028, 4.186, 7.32], [5.657, 12.224, 2.125], [1.705, 10.037, 6.653], [1.532, 3.663, 9.053], [6.395, 8.46, 2.62], [10.778, 3.993, 4.159], [4.035, 2.672, 12.409], [2.78, 6.882, 2.996], [6.175, 1.901, 11.883], [2.762, 3.438, 1.362], [3.769, 10.787, 1.382]]}}, "run_times": ["melt and quenches on learned NEPs in LAMMPS, and an anneal on PET-MAD-S 1.6, 6 runs (131 to 132 atoms): 4,060 to 4,914 s each on 4 vCPUs (Intel Xeon).", "r²SCAN+rVV10 relaxation in VASP, 6 runs (131 to 132 atoms): 301 to 1,218 s each on 16 vCPUs (AMD EPYC, Intel Xeon).", "r²SCAN response to a field in VASP, 2 runs (131 to 132 atoms): 614 to 649 s each on 16 vCPUs (Intel Xeon).", "r²SCAN+rVV10 force constants in VASP, 2 runs (131 to 132 atoms): 274 to 323 s each on 16 vCPUs (Intel Xeon).", "r²SCAN+rVV10 elastic constants in VASP, 6 runs (131 to 132 atoms): 488 to 1,387 s each on 16 vCPUs (AMD EPYC, Intel Xeon).", "HSE06 levels in VASP, 4 runs (131 to 132 atoms): 85 to 239 s each on 16 vCPUs (AMD EPYC, Intel Xeon).", "r²SCAN optical spectrum in VASP, 4 runs (131 to 132 atoms): 256 to 439 s each on 16 vCPUs (AMD EPYC).", "r²SCAN response to a field in VASP, with no result, 2 runs: 41 to 86 s each on 16 vCPUs (AMD EPYC)."]}